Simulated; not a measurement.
{"formula": "CsAu", "space_group": "Pm-3m", "property": "relaxed structure and ground state", "method": {"name": "vdW-DF-cx", "program": "VASP 6.6.1", "in_general": "The crystal is relaxed with density functional theory in VASP, a plane-wave PAW code, using vdW-DF-cx, a nonlocal van der Waals functional, with spin. DFT starts from a learned potential's guess (PET-MAD or PET-OMat) where that lies near the starting structure, and from the starting structure too where the guess goes far. A few collinear magnetic orders are tried wherever a moment survives, and the relaxation keeps the starting symmetry unless such an order lowers it. All this is at 0 K, for perfectly ordered crystals, without zero-point energy, spin–orbit coupling or a Hubbard U. VASP gives the energies, forces and stresses, and our own optimiser moves the atoms and the cell, with the stress corrected for the finite cutoff."}, "structure": {"cell": {"a": 4.182}, "sites": [["Cs", "1a", 0, 0, 0], ["Au", "1b", 0.5, 0.5, 0.5]], "relaxed_in": "vdW-DF-cx", "starting_structure": "a measured one from the Crystallography Open Database", "before_relaxation": {"space_group": "Pm-3m", "cell": {"a": 4.258}, "sites": [["Cs", "1a", 0, 0, 0], ["Au", "1b", 0.5, 0.5, 0.5]]}}, "values": {"volume_Å3_per_atom": 36.56, "density_g_per_cm3": 7.49, "formation_energy_eV_per_atom": -0.286, "band_gap_eV": 0.97, "least_direct_gap_eV": 1.48, "magnetic_order": "none"}, "measured": ["Measured at 293 K: a = 4.258 Å (Zachwieja, Zeitschrift für anorganische und allgemeine Chemie 619, 1095, 1993; COD 1517937). The relaxed volume is 5.3% smaller."], "notes_on_the_results": {"notes": ["Relaxed CsAu: space group Pm-3m, 2 atoms in the primitive cell, 36.56 Å³ per atom, 7.49 g/cm³", "Neighbours: Cs has 8 Au at 3.62 Å and 6 Cs at 4.18 Å. Au has 8 Cs at 3.62 Å [cube].", "Formation energy: −0.286 eV per atom, from bcc Cs (space group Im-3m) and fcc Au (space group Fm-3m).", "Magnetism: no moments survive from a start with parallel spins.", "Band gap (vdW-DF-cx): 0.97 eV, indirect, from R to X. The least direct gap is 1.48 eV, at R."]}, "run_times": {"this_calculation": ["VASP, vdW-DF-cx single point (2 atoms, 54 k-points, spin-polarised, light settings): 15 s on 16 vCPUs (AMD EPYC).", "The learned potential PET-OMat, finite-difference Hessian to precondition DFT's relaxation, 2 runs (2 atoms): 8 to 9 s each on 4 vCPUs (AMD EPYC).", "VASP, vdW-DF-cx relaxation, 2 runs (2 atoms): 36 s (54 k-points, 4 steps) and 40 s (256 k-points, 3 steps) on 16 vCPUs.", "VASP, vdW-DF-cx single point with band energies (2 atoms, 256 k-points, bands at 90 k-points): 29 s on 16 vCPUs (Intel Xeon).", "Together these used 33 vCPU-minutes."]}}